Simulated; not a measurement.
{"formula": "Sr2AgPtO6", "space_group": "P2_1/c", "property": "phonon spectrum", "method": {"name": "harmonic phonons by finite displacements in r²SCAN", "program": "The DFT code for the forces and phonopy 4.13 for the interpolation, with our own scripts for the force constants and sums", "known_error": "In our tests on crystals that r²SCAN makes magnetic metals, the highest optical frequency at Γ, without any longitudinal shift, was typically 4% from the measured one and at worst 19% (12 crystals), but it gave a stable ferromagnet (hcp Co) a large imaginary mode in two programs."}, "notes": ["The force constants are from frozen waves at 8 distinct wavevectors, on a superlattice that is at least 11 Å across.", "The electrons are smeared by 0.15 eV, which weakens any anomaly that comes from the Fermi surface.", "The sums over the modes are given whether or not the crystal survives to each temperature, and leave out anharmonicity, thermal expansion, the electrons' part and the spins' part.", "The k-points can move a metal's low modes far: in our tests a denser mesh raised one by half in one metal, and made a large imaginary one real in another.", "The spectrum is that of this magnetic state, and weak moments that the real metal lacks could hide an instability.", "An instability that the Fermi surface causes between the calculated wavevectors could be missed, as could a weak one to a uniform strain.", "The Debye temperature is that of a Debye spectrum with the same mean frequency, and can lie far from the usual one, which rests on the sound waves.", "The dispersion's lines are in the reciprocal axes of the conventional cell, and run from Γ up to the wave that doubles the primitive cell. A point with * is interpolated, which is least sure for the lowest branches, and can make a real mode imaginary.", "Wavevectors q are in the reciprocal axes of the conventional cell.", "The values leave out spin–orbit coupling.", "The remaining notes are on the crystal's structure and ground state.", "Without a U, r²SCAN can turn an insulating oxide or halide with moments into a metal.", "The magnetic orders were compared without spin–orbit coupling, which is strong on Pt, and can change which is lowest.", "r²SCAN can give a metal moments that are too large, or that the real one lacks, and can choose the wrong order."], "caution": "Some of these results are doubtful; see the notes after them.", "structure": {"cell": {"a": 5.681, "b": 5.89, "c": 9.822, "beta": 125.38}, "sites": [["Ag", "2a", 0, 0, 0], ["Sr", "4e", 0.2376, 0.0562, 0.7508], ["Pt", "2d", 0.5, 0, 0.5], ["O", "4e", 0.1758, 0.1866, 0.4562], ["O", "4e", 0.2689, 0.7206, 0.4512], ["O", "4e", 0.3544, 0.0289, 0.2644]], "relaxed_in": "r²SCAN", "starting_structure": "a calculated one from the Alexandria database"}, "values": {"has_imaginary_modes": false, "highest_frequency_cm-1": 577, "optical_frequencies_at_gamma_cm-1": [75, 87, 95, 100, 103, 104, 111, 118, 127, 131, 135, 138, 139, 141, 153, 163, 164, 170, 172, 174, 181, 183, 187, 195, 200, 211, 216, 249, 253, 260, 262, 296, 309, 314, 334, 360, 362, 372, 375, 382, 383, 386, 389, 393, 406, 421, 446, 454, 473, 509, 532, 535, 551, 551, 564, 573, 577], "frequencies_at_zone_boundary_cm-1": {"q = (0, 0, 1/2)": [49, 49, 56, 56, 95, 95, 103, 103, 114, 114, 124, 124, 130, 130, 131, 131, 140, 140, 151, 151, 172, 172, 176, 176, 191, 191, 196, 196, 221, 221, 246, 246, 280, 280, 300, 300, 331, 331, 367, 367, 375, 375, 379, 379, 388, 388, 394, 394, 442, 442, 473, 473, 524, 524, 539, 539, 552, 552, 562, 562], "q = (0, 1/2, 0)": [58, 58, 72, 72, 85, 85, 93, 93, 110, 110, 113, 113, 124, 124, 130, 130, 142, 142, 162, 162, 168, 168, 173, 173, 187, 187, 206, 206, 212, 212, 265, 265, 269, 269, 303, 303, 343, 343, 366, 366, 379, 379, 385, 385, 393, 393, 403, 403, 472, 472, 482, 482, 498, 498, 509, 509, 550, 550, 575, 575], "q = (1/2, 0, 1/2)": [60, 60, 68, 68, 82, 82, 95, 95, 102, 102, 121, 121, 129, 129, 132, 132, 138, 138, 161, 161, 169, 169, 178, 178, 189, 189, 202, 202, 224, 224, 245, 245, 281, 281, 299, 299, 328, 328, 356, 356, 379, 379, 389, 389, 402, 402, 410, 410, 480, 480, 484, 484, 492, 492, 510, 510, 551, 551, 575, 575], "q = (1/2, 0, 0)": [60, 65, 69, 71, 75, 89, 89, 96, 99, 103, 109, 113, 142, 143, 144, 144, 148, 153, 155, 157, 159, 165, 166, 173, 182, 184, 199, 213, 218, 235, 243, 246, 282, 286, 302, 317, 323, 330, 349, 354, 385, 386, 389, 391, 394, 404, 405, 409, 479, 481, 492, 494, 498, 507, 509, 511, 540, 549, 559, 561], "q = (0, 1/2, 1/2)": [62, 62, 65, 65, 75, 75, 92, 92, 105, 105, 111, 111, 148, 148, 148, 148, 151, 151, 154, 154, 162, 162, 163, 163, 184, 184, 206, 206, 212, 212, 262, 262, 280, 280, 317, 317, 334, 334, 356, 356, 385, 385, 389, 389, 396, 396, 400, 400, 486, 486, 488, 488, 497, 497, 510, 510, 547, 547, 557, 557], "q = (1/2, 1/2, 1/2)": [63, 63, 82, 82, 84, 84, 96, 96, 103, 103, 103, 103, 116, 116, 116, 116, 125, 125, 150, 150, 167, 167, 183, 183, 202, 202, 203, 203, 230, 230, 260, 260, 270, 270, 308, 308, 317, 317, 365, 365, 373, 373, 386, 386, 387, 387, 415, 415, 440, 440, 461, 461, 526, 526, 535, 535, 554, 554, 575, 575], "q = (1/2, 1/2, 0)": [67, 67, 71, 71, 83, 83, 88, 88, 98, 98, 101, 101, 112, 112, 122, 122, 154, 154, 163, 163, 173, 173, 180, 180, 183, 183, 202, 202, 234, 234, 265, 265, 268, 268, 305, 305, 322, 322, 364, 364, 373, 373, 385, 385, 398, 398, 407, 407, 450, 450, 464, 464, 525, 525, 545, 545, 550, 550, 555, 555]}, "dispersion_cm-1": {"(ζ, 0, 0)": {"ζ = 0": [0, 0, 0, 75, 87, 95, 100, 103, 104, 111, 118, 127, 131, 135, 138, 139, 141, 153, 163, 164, 170, 172, 174, 181, 183, 187, 195, 200, 211, 216, 249, 253, 260, 262, 296, 309, 314, 334, 360, 362, 372, 375, 382, 383, 386, 389, 393, 406, 421, 446, 454, 473, 509, 532, 535, 551, 551, 564, 573, 577], "ζ = 1/4*": [42, 44, 73, 73, 85, 92, 95, 98, 100, 105, 115, 121, 122, 130, 134, 139, 141, 146, 161, 164, 167, 171, 172, 184, 186, 186, 202, 203, 218, 222, 244, 249, 275, 279, 295, 313, 319, 334, 354, 358, 376, 380, 384, 388, 395, 397, 399, 406, 443, 464, 470, 489, 500, 522, 523, 537, 549, 553, 566, 568], "ζ = 1/2": [60, 65, 69, 71, 75, 89, 89, 96, 99, 103, 109, 113, 142, 143, 144, 144, 148, 153, 155, 157, 159, 165, 166, 173, 182, 184, 199, 213, 218, 235, 243, 246, 282, 286, 302, 317, 323, 330, 349, 354, 385, 386, 389, 391, 394, 404, 405, 409, 479, 481, 492, 494, 498, 507, 509, 511, 540, 549, 559, 561]}, "(0, ζ, 0)": {"ζ = 0": [0, 0, 0, 75, 87, 95, 100, 103, 104, 111, 118, 127, 131, 135, 138, 139, 141, 153, 163, 164, 170, 172, 174, 181, 183, 187, 195, 200, 211, 216, 249, 253, 260, 262, 296, 309, 314, 334, 360, 362, 372, 375, 382, 383, 386, 389, 393, 406, 421, 446, 454, 473, 509, 532, 535, 551, 551, 564, 573, 577], "ζ = 1/4*": [31, 40, 58, 72, 86, 91, 93, 94, 105, 112, 122, 124, 126, 129, 133, 133, 143, 147, 158, 166, 169, 170, 172, 181, 183, 185, 204, 206, 212, 212, 253, 261, 266, 267, 297, 308, 328, 338, 360, 368, 372, 381, 383, 384, 388, 391, 394, 406, 441, 455, 468, 481, 500, 525, 526, 535, 542, 560, 574, 577], "ζ = 1/2": [58, 58, 72, 72, 85, 85, 93, 93, 110, 110, 113, 113, 124, 124, 130, 130, 142, 142, 162, 162, 168, 168, 173, 173, 187, 187, 206, 206, 212, 212, 265, 265, 269, 269, 303, 303, 343, 343, 366, 366, 379, 379, 385, 385, 393, 393, 403, 403, 472, 472, 482, 482, 498, 498, 509, 509, 550, 550, 575, 575]}, "(0, 0, ζ)": {"ζ = 0": [0, 0, 0, 75, 87, 95, 100, 103, 104, 111, 118, 127, 131, 135, 138, 139, 141, 153, 163, 164, 170, 172, 174, 181, 183, 187, 195, 200, 211, 216, 249, 253, 260, 262, 296, 309, 314, 334, 360, 362, 372, 375, 382, 383, 386, 389, 393, 406, 421, 446, 454, 473, 509, 532, 535, 551, 551, 564, 573, 577], "ζ = 1/4*": [27, 29, 52, 66, 78, 93, 100, 109, 114, 117, 118, 124, 127, 134, 136, 136, 140, 144, 155, 160, 168, 174, 176, 180, 187, 190, 194, 200, 215, 220, 246, 250, 271, 271, 297, 306, 321, 335, 363, 363, 374, 375, 381, 382, 384, 390, 391, 402, 429, 452, 456, 477, 509, 532, 536, 551, 552, 557, 565, 569], "ζ = 1/2": [49, 49, 56, 56, 95, 95, 103, 103, 114, 114, 124, 124, 130, 130, 131, 131, 140, 140, 151, 151, 172, 172, 176, 176, 191, 191, 196, 196, 221, 221, 246, 246, 280, 280, 300, 300, 331, 331, 367, 367, 375, 375, 379, 379, 388, 388, 394, 394, 442, 442, 473, 473, 524, 524, 539, 539, 552, 552, 562, 562]}}, "density_of_states": {"bin_width_cm-1": 40, "percent_of_modes": [1, 6, 13, 12, 12, 6, 6, 4, 4, 12, 3, 5, 5, 7, 3]}, "mean_frequency_cm-1": 274, "mean_frequency_by_element_cm-1": {"Ag": 146, "Sr": 132, "Pt": 179, "O": 358}, "debye_temperature_of_the_mean_frequency_K": 525, "widest_gap_cm-1": 9, "branch_groups": [{"branches": 30, "range_cm-1": [0, 235], "kinetic_energy_percent": {"Sr": 38, "O": 27, "Ag": 19, "Pt": 16}}, {"branches": 4, "range_cm-1": [243, 286], "kinetic_energy_percent": {"O": 83}}, {"branches": 4, "range_cm-1": [295, 343], "kinetic_energy_percent": {"O": 91}}, {"branches": 10, "range_cm-1": [349, 415], "kinetic_energy_percent": {"O": 94}}, {"branches": 12, "range_cm-1": [421, 577], "kinetic_energy_percent": {"O": 96}}], "zero_point_energy_meV_per_atom": 50.9, "vibrational_free_energy_meV_per_atom": {"50 K": 51, "100 K": 48, "200 K": 35, "298 K": 13, "600 K": -93, "1000 K": -290}, "vibrational_entropy_J_per_K_mol_atoms": {"50 K": 2.2, "100 K": 7.4, "200 K": 17.3, "298 K": 25.1, "600 K": 41.0, "1000 K": 53.4}, "isochoric_heat_capacity_J_per_K_mol_atoms": {"50 K": 4.7, "100 K": 10.7, "200 K": 17.8, "298 K": 21.0, "600 K": 23.8, "1000 K": 24.5}, "isochoric_specific_heat_at_298_K_J_per_g_K": 0.366, "mean_on_site_force_constant_N_per_m": {"Ag": 161, "Sr": 108, "Pt": 574, "O": 138}, "rms_displacement_along_one_axis_at_298_K_Å": {"Ag": 0.078, "Sr": 0.094, "Pt": 0.069, "O": 0.102}, "rms_displacement_along_one_axis_at_0_K_Å": {"Ag": 0.036, "Sr": 0.042, "Pt": 0.028, "O": 0.062}, "rms_displacement_by_axis_at_298_K_Å": {"Ag": {"a": 0.082, "b": 0.081, "c": 0.076}, "Sr": {"a": 0.096, "b": 0.096, "c": 0.094}, "Pt": {"a": 0.071, "b": 0.071, "c": 0.068}, "O": {"a": 0.101, "b": 0.106, "c": 0.102}}}, "ground_state": {"method": "r²SCAN", "program": "dft", "energy_above_hull_meV_per_atom": 80, "magnetic_order": "ferromagnetic"}, "notes_on_the_results": {"notes": ["The zone's boundary is listed only where a wave doubles the cell. The softest mode there has 33% of its kinetic energy on Pt, 32% on Sr, 17% on Ag and 17% on O, and moves the atoms mostly along a.", "It's calculated as a metal, without LO–TO splitting, so if the real crystal has a gap, the top of each band of modes may be too low.", "The forces are those of its calculated ferromagnetic order at 0 K."]}, "run_times": {"this_property": ["r²SCAN single point, 146 runs (spin-polarised): from 15 s (20 atoms, 192 k-points) to 4.7 min (40 atoms, 96 k-points) on 16 vCPUs, summing to 5.6 h.", "phonopy, phonon spectrum and thermal properties from given force constants (20 atoms): 2 s on 4 vCPUs (AMD EPYC).", "phonopy, phonon density of states from given force constants (20 atoms): 1 s on 4 vCPUs (AMD EPYC).", "phonopy, phonon dispersion from given force constants (20 atoms): 1 s on 4 vCPUs (AMD EPYC).", "Together these used 89 vCPU-hours."]}}